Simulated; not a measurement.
{"formula": "Ti4SiP", "space_group": "P4/mcc", "property": "Bader charges", "method": {"name": "r²SCAN, with Bader's analysis of the density", "program": "our DFT code", "known_error": "In our tests on over 100 crystals, our DFT code's and VASP's mean charges of an element differed by 0.01 e in the median, and by about 0.3 e at most, in perchlorates, where our DFT code's match a calculation with all the electrons."}, "notes": ["A Bader charge is not an oxidation state: in a salt it's usually smaller, and in an alloy it also counts how the atoms share the space.", "Our own script averages the atoms' charges, and gives any maximum of the density on a bond between two like atoms of a non-metal or metalloid to those atoms.", "Electrons between the atoms, as in an electride, count as an atom's unless the density has a maximum there."], "structure": {"cell": {"a": 6.03, "c": 4.937}, "sites": [["Ti", "8m", 0.1599, 0.3473, 0], ["Si", "2a", 0, 0, 0.25], ["P", "2c", 0.5, 0.5, 0.25]], "relaxed_in": "r²SCAN", "starting_structure": "a calculated one from the Alexandria database"}, "values": {"mean_charges_e": {"Ti": 0.83, "Si": -1.67, "P": -1.66}, "mean_basin_volumes_Å3": {"Ti": 12.8, "Si": 19.8, "P": 18.6}}, "ground_state": {"method": "r²SCAN", "program": "our DFT code", "energy_above_hull_meV_per_atom": 71, "magnetic_order": "none"}, "run_times": {"this_property": ["Our DFT code, r²SCAN single point with Bader charges (12 atoms, 448 k-points): 30 s on 4 vCPUs (AMD EPYC)."]}}